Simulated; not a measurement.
{"formula": "C10H8Cu2N8", "space_group": "P2_1/c", "property": "spin–orbit splittings at the band edges", "method": {"name": "r²SCAN with spin–orbit coupling", "program": "dft", "known_error": "In our tests on 11 semiconductors with no atom heavier than tellurium, r²SCAN's split-off energies were typically 5% under the measured ones (in Carrier and Wei, arXiv:cond-mat/0403409), while its gaps are usually too narrow, and its spin splittings have had only one test against measurement (Sakano et al., arXiv:1205.3005)."}, "notes": ["The bands, and so the gap, were made self-consistent with spin–orbit coupling, with no atom moved.", "The crystal has an inversion, which with time reversal keeps every level twofold, so no band's spins are split.", "The remaining notes are on the crystal's structure and ground state.", "r²SCAN makes azides too stable beside N₂. So an azide can seem stable though the real one would release energy by giving off N₂."], "caution": "The crystal's structure or ground state is in some doubt; see the notes after the results.", "values": {"r²SCAN_gap_without_the_coupling_eV": 0.86, "r²SCAN_gap_with_the_coupling_eV": 0.85, "valence_top_at": "Γ", "conduction_bottom_at": "Γ", "valence_spin_splitting_meV": 0, "valence_spin_splitting_coefficient_α_eV_Å": 0, "conduction_spin_splitting_meV": 0, "conduction_spin_splitting_coefficient_α_eV_Å": 0}, "structure": {"cell": {"a": 8.8, "b": 7.762, "c": 10.03, "beta": 124.87}, "sites": [["Cu", "4e", 0.0478, 0.1405, 0.1107], ["C", "4e", 0.2551, 0.0633, 0.6232], ["C", "4e", 0.3238, 0.1851, 0.0475], ["C", "4e", 0.3563, 0.5328, 0.0837], ["C", "4e", 0.427, 0.228, 0.5053], ["C", "4e", 0.4461, 0.0486, 0.5223], ["N", "4e", 0.0968, 0.6884, 0.3084], ["N", "4e", 0.1131, 0.7102, 0.7307], ["N", "4e", 0.1347, 0.614, 0.6512], ["N", "4e", 0.2375, 0.2354, 0.6059], ["H", "4e", 0.1857, 0.0027, 0.6719], ["H", "4e", 0.3058, 0.0464, 0.0334], ["H", "4e", 0.3614, 0.6706, 0.1009], ["H", "4e", 0.4925, 0.1982, 0.9598]], "relaxed_in": "r²SCAN+rVV10", "starting_structure": "a measured one from the Crystallography Open Database"}, "ground_state": {"method": "r²SCAN+rVV10", "program": "dft", "energy_above_hull_meV_per_atom": 318, "magnetic_order": "none"}, "notes_on_the_results": {"notes": ["Without the coupling, neither edge is a threefold level that lies clear of the other bands, so no split-off energy is given.", "The remaining notes are on the crystal's structure and ground state.", "Its volume ends 8% smaller than in the measured structure from which it began.", "At its size, the gap in r²SCAN+rVV10 is typically 20 to 40% too narrow, by our tests, and can be under half the real one."]}, "run_times": {"this_property": ["r²SCAN single point, 2 runs (56 atoms): 12 s (3×3×3 k-mesh) and 18 s (72 k-points) on 16 vCPUs (AMD EPYC).", "r²SCAN single point with band energies, 2 runs (56 atoms, 36 k-points): 12 s (bands at 5 k-points) and 37 s (bands at 94 k-points) on 16 vCPUs (AMD EPYC).", "r²SCAN+SOC single point with band energies (56 atoms, 30 k-points, with a search for the band edges over many further k-points): 34 s on 16 vCPUs (AMD EPYC).", "Together these used 30 vCPU-minutes."]}}